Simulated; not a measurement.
{"step": "HCl* → Cl* + H*", "face": "NiSi₂(111)", "about": "Part of a network of reactions for the thermal atomic layer deposition of NiSi2 on itself. The slab was cut from the crystal at rev-vdW-DF2's lattice (a = 5.437 Å), and is 10.9 Å thick, with its lowest 50% of atoms held and Si outermost. In rev-vdW-DF2 it had the lowest surface energy of 18 endings of 9 low-index faces that aren't polar, each in its smallest cell, at chemical potentials midway between those of the film's equilibria with its two neighbouring solids. In rev-vdW-DF2's tests of this slab with Cl, CO and an adatom, a finer k-mesh than the energies' moved an energy of adsorption by up to 0.02 eV (2.5%), a wider cell (where the site was the same) by 0.009 eV (1.1%), and more held layers by 0.01 eV (1.2%), where the percentages are of those energies' mean size.", "method": "Plane-wave PAW DFT in our DFT code. rev-vdW-DF2 made the structures and vibrations, from starts that learned potentials proposed, and r²SCAN+rVV10, optB88-vdW and RPBE are single points on those structures. optB88-vdW is close kin to rev-vdW-DF2, so their agreement shows little, and RPBE has no dispersion, so it binds large fragments too weakly. A star marks what is adsorbed. Each fragment is alone in its cell on a clean face, where a film that grows is crowded and rough. Energies are electronic, with no zero-point energy unless they say so. The slab is Ni36Si72, with its lowest 54 atoms held, in a cell of 1.15 nm² by 27.5 Å, with a dipole correction. Its k-mesh is 2×2 shifted for structures and 3×3 shifted for energies, which are extrapolated from a Gaussian smearing of 0.2 eV. Each energy had a search for lower electronic states. rev-vdW-DF2's also tested for a magnet, and the other methods have spin only where it found one. Wavenumbers are with the slab held still, so by the reduced mass the stretch of a bond to one of its atoms is too low, by up to about half where that atom is much the lighter. Reactants and products are each at their lowest found, and apart, from runs that aren't among those timed here. Free molecules and solids were relaxed in rev-vdW-DF2 too, in cells and meshes of their own, and each method has one cutoff for them and the slab. Atoms count as bonded within 1.22 times the sum of their covalent radii plus 0.1 Å, and hollows of different stacking aren't told apart.", "search": "The learned potential PET-MAD began 18 scans and 40 guesses with the bonds half made, and refined the lowest, which it also tried at 24 other places. Another learned potential climbed from 32 copies of the lowest tops. DFT tried 3 of the lowest paths, and a lower one may exist. Moves between sites and conformers are taken to be faster than the step. One calculator jumped between all these structures, which is the likely cause of any warning on its trajectory's energy.", "known_errors": ["Against 15 barriers of small molecules on Ru, Rh, Ir and NiAl, derived from measurements (three are those of functionals that match molecular beams, one of them RPBE), the mean absolute error was 0.41 eV (46% of the mean size) in rev-vdW-DF2, 0.50 (55%) in r²SCAN+rVV10, 0.35 (39%) in optB88-vdW and 0.16 (18%) in RPBE. On average rev-vdW-DF2 put the 7 from the gas 0.56 eV (77%) too low, the 5 splittings on the surface 0.29 eV (31%) too low and the 3 recombinations 0.28 eV (22%) too high. In rev-vdW-DF2, 29 differences between them of over 0.2 eV (0.87 on average) were 58% off, and 86% had the right sign. So rev-vdW-DF2 missed our pass mark (0.2 eV and 25%, with differences under 50% off and 85% right in sign). RPBE met it. Trends between faces are barely tested. No measured case had a halogen, a precursor or a large ligand, or was on Mo or a silicide.", "A random 162 steps were searched again on PET-MAD alone, about three times as hard and from another seed. In rev-vdW-DF2 its top was over 0.1 eV lower (about 14% of a typical barrier) in 24, and that much higher in 11. Only 10 of the lower ones were converged saddles that lead to the products, and those were at most 0.5 eV lower.", "As a test of the program alone, VASP made r²SCAN+rVV10 single points on the same structures for 1099 steps of smaller fragments without spin. Its barriers differed from our DFT code's by a mean 0.004 eV (0.6% of their mean size), and by at most 0.03."], "outcome": "The top is a saddle that was converged on DFT's forces, with a negative curvature along its mode. DFT relaxations from its two sides gave the structures before and after it. Those could stop at 0.05 eV/Å, so either may be a shelf and no true minimum.", "top_above_the_reactants_eV": {"rev-vdW-DF2": 0.25, "r²SCAN+rVV10": 0.27, "optB88-vdW": 0.25, "RPBE": 0.42, "range": "0.17 eV, 57% of their mean size (0.02 eV without RPBE)"}, "top_above_the_free_molecule_eV": {"rev-vdW-DF2": 0.05, "r²SCAN+rVV10": 0.07, "optB88-vdW": 0.03, "RPBE": 0.43, "range": "0.40 eV, 276% of their mean size (0.04 eV without RPBE)", "signs": "too near zero to tell"}, "reaction_energy_eV": {"rev-vdW-DF2": -1.38, "r²SCAN+rVV10": -1.62, "optB88-vdW": -1.44, "RPBE": -1.24, "range": "0.38 eV, 27% of their mean size (0.24 eV without RPBE)", "signs": "agree"}, "rates": {"about": "By transition-state theory, at kT/h over the highest in free energy of the top and the two sides, with no tunnelling, diffusion or count of equivalent paths. Where two fragments meet, a constant is per site, and is to be multiplied by both coverages. The adsorbate's atoms vibrate harmonically on a rigid slab, with imaginary modes and those under 50 cm⁻¹ raised to that, which understates the entropy of what is loosely bound.", "°C": [200, 300, 400], "forward": {"rev-vdW-DF2_zero_point_change_to_the_top_eV": -0.09, "rev-vdW-DF2_prefactor_over_the_top_at_300_°C_per_s": "4.2e+11", "log10_rate_constant_per_s": {"rev-vdW-DF2": [9.9, 10.2, 10.4], "r²SCAN+rVV10": [9.7, 10.0, 10.3], "optB88-vdW": [9.8, 10.1, 10.4], "RPBE": [8.1, 8.7, 9.1], "range": [1.8, 1.5, 1.3], "range_without_RPBE": [0.2, 0.2, 0.1]}}, "backward": {"rev-vdW-DF2_zero_point_change_to_the_top_eV": -0.11, "rev-vdW-DF2_prefactor_over_the_top_at_300_°C_per_s": "1.1e+13", "log10_rate_constant_per_s": {"rev-vdW-DF2": [-3.2, -0.4, 1.7], "r²SCAN+rVV10": [-6.0, -2.6, -0.3], "optB88-vdW": [-3.9, -0.9, 1.2], "RPBE": [-3.6, -0.6, 1.4], "range": [2.8, 2.2, 2.0], "range_without_RPBE": [2.8, 2.2, 2.0]}}, "from_the_gas": {"about": "Of an ideal gas that is trapped at every collision, and then either leaves or takes this step, on 15 sites a nm².", "collisions_per_site_and_s_at_10_Pa": [13000.0, 12000.0, 11000.0], "log10_chance_per_collision": {"rev-vdW-DF2": [-2.1, -2.0, -1.9], "r²SCAN+rVV10": [-2.3, -2.2, -2.1], "optB88-vdW": [-1.8, -1.8, -1.8], "RPBE": [-6.1, -5.4, -4.8], "range": [4.3, 3.6, 3.0], "range_without_RPBE": [0.5, 0.4, 0.3]}}}, "in_rev-vdW-DF2": {"apart": {"HCl*": "no bond to the slab", "Cl*": "Cl to 1 Si", "H*": "H to 1 Si"}, "along_the_path": {"before": {"eV_against_the_top_on_the_structures_mesh": -0.25, "parting_Cl1–H2_Å": 1.31, "bonded": "no bond to the slab"}, "top": {"eV_against_the_top_on_the_structures_mesh": 0.0, "parting_Cl1–H2_Å": 1.53, "bonded": "Cl to 1 Si; H to 1 Si"}, "after": {"eV_against_the_top_on_the_structures_mesh": -1.58, "parting_Cl1–H2_Å": 3.7, "bonded": "Cl to 1 Si; H to 1 Si"}}, "at_the_top": {"bonds_to_the_slab_Å": {"Cl1–Si(s)": [2.7], "H2–Si(s)": [1.89]}, "own_bonds_Å": {"Cl1–H2": 1.53}, "bader_charge_e": -0.27, "bader_charges_e": {"Cl1": -0.42, "H2": 0.15}, "work_function_eV": {"clean": 4.74, "with_it": 4.99}, "largest_move_of_a_slab_atom_Å": 0.11, "wavenumbers_cm-1": "763i 51 98 249 598 761", "structure_Å": "Cl1 0.00 0.00 2.37; H2 0.76 1.04 1.55; Si(s) -0.49 -1.22 0.02; Si(s) 1.41 2.03 0.07"}}, "notes": ["No barrier was sought between the gas and its adsorbed state."], "run_times": ["a search for a fragment's poses with the learned potential PET-MAD (110 atoms): 308 s on 16 vCPUs (AMD EPYC).", "a search for a step's saddles with the learned potential PET-MAD (110 atoms): 1,335 s on 16 vCPUs (AMD EPYC).", "rev-vdW-DF2 search for a saddle and its ends in our DFT code, with the learned potential PET-MAD choosing the steps, 2 runs (110 atoms): 423 to 752 s each on 16 vCPUs (AMD EPYC).", "rev-vdW-DF2 relaxation of a slab in our DFT code (108 atoms): 33 s on 16 vCPUs (AMD EPYC).", "rev-vdW-DF2 single point on a slab in our DFT code, with a search for lower electronic states, 3 runs (108 to 110 atoms): 26 to 389 s each on 16 vCPUs (AMD EPYC).", "r²SCAN+rVV10 single point on a slab in our DFT code, with a search for lower electronic states, 2 runs (108 to 110 atoms): 128 to 239 s each on 16 vCPUs (AMD EPYC).", "optB88-vdW single point on a slab in our DFT code, with a search for lower electronic states, 2 runs (108 to 110 atoms): 47 to 73 s each on 16 vCPUs (AMD EPYC).", "RPBE single point on a slab in our DFT code, with a search for lower electronic states, 2 runs (108 to 110 atoms): 45 to 73 s each on 16 vCPUs (AMD EPYC).", "searches for saddles and their ends with a learned potential, and not DFT (110 atoms): 21 s on one shared H100.", "rev-vdW-DF2 force constants of an adsorbate by finite differences in our DFT code (110 atoms): 228 s on 16 vCPUs (AMD EPYC)."]}